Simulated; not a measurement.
{"formula": "C15H10O2", "space_group": "P-1", "property": "band gap", "method": {"name": "HSE06, without phonons or spin–orbit coupling, but for the values that name the coupling", "program": "dft", "known_error": ""}, "notes": ["Coordinates of k are in the reciprocal axes of the conventional cell."], "values": {"band_gap_eV": 3.41, "gap_type": "indirect", "valence_top_at": "zone-boundary point k = (0, 0, 0.5)", "conduction_bottom_at": "zone-boundary point k = (0.5, −0.5, 0)", "least_direct_gap_eV": 3.45, "least_direct_gap_at": "zone-boundary point k = (0.5, −0.5, 0)", "band_gap_with_spin_orbit_eV": 3.41}, "structure": {"cell": {"a": 6.055, "b": 8.597, "c": 9.972, "alpha": 97.09, "beta": 92.94, "gamma": 101.29}, "sites": [["C", "2i", 0.0076, 0.451, 0.1934], ["C", "2i", 0.0459, 0.4221, 0.7059], ["C", "2i", 0.0799, 0.2161, 0.9912], ["C", "2i", 0.1292, 0.7976, 0.9543], ["C", "2i", 0.131, 0.6651, 0.3958], ["C", "2i", 0.1662, 0.6798, 0.855], ["C", "2i", 0.2185, 0.4627, 0.1401], ["C", "2i", 0.2528, 0.3462, 0.0383], ["C", "2i", 0.2631, 0.8589, 0.5611], ["C", "2i", 0.2894, 0.9973, 0.6522], ["C", "2i", 0.3357, 0.6376, 0.4403], ["C", "2i", 0.3467, 0.058, 0.2736], ["C", "2i", 0.3747, 0.1949, 0.3669], ["C", "2i", 0.4252, 0.762, 0.5483], ["C", "2i", 0.4886, 0.0367, 0.7355], ["H", "2i", 0.1091, 0.1256, 0.912], ["H", "2i", 0.1662, 0.0732, 0.6547], ["H", "2i", 0.1929, 0.0223, 0.2075], ["H", "2i", 0.2639, 0.9001, 0.9892], ["H", "2i", 0.244, 0.2644, 0.3758], ["H", "2i", 0.329, 0.6878, 0.813], ["H", "2i", 0.3547, 0.5634, 0.1762], ["H", "2i", 0.4149, 0.3577, -0.0048], ["H", "2i", 0.4149, 0.5425, 0.3991], ["H", "2i", 0.481, 0.8549, 0.1921], ["O", "2i", 0.0832, 0.7991, 0.4697], ["O", "2i", 0.2359, 0.3913, 0.7073]], "relaxed_in": "r²SCAN+rVV10", "starting_structure": "a measured one from the Crystallography Open Database"}, "ground_state": {"method": "r²SCAN+rVV10", "program": "dft", "energy_above_hull_meV_per_atom": 223, "band_gap_eV": 2.72, "magnetic_order": "none"}, "notes_on_the_results": {"notes": ["Spin–orbit coupling doesn't change the gap in r²SCAN on this structure, and so is taken not to change HSE06's."]}, "run_times": {"this_property": ["HSE06 single point with band energies (54 atoms, 24 k-points, bands at 7 k-points): 60 s on 32 vCPUs (Intel Xeon).", "r²SCAN single point, 2 runs (54 atoms): 4 s (24 k-points) and 9 s (84 k-points) on 16 vCPUs (AMD EPYC).", "r²SCAN single point with band energies, 2 runs (54 atoms, 24 k-points): 12 s (bands at 67 k-points) and 34 s (bands at 85 k-points) on 16 vCPUs.", "r²SCAN+SOC single point with band energies (54 atoms, 24 k-points, with a search for the band edges over many further k-points): 37 s on 16 vCPUs (Intel Xeon).", "Together these used 58 vCPU-minutes.", "Of these, the runs added for a study of the band edges with spin–orbit coupling (methods run: r²SCAN, r²SCAN+SOC) used 26 vCPU-minutes.", "A calculation may also rest on runs that weren't added for it."]}}